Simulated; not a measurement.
{"material": "NaTaO₃/AgTa₀.₅Sb₀.₅O₃ on NaTaO₃(001)", "family": "junctions of perovskite oxides", "design": {"substrate": "NaTaO3", "face": "001", "first": "NaTaO3", "second": "AgTa0.5Sb0.5O3"}, "junction": "NaTaO₃/AgTa₀.₅Sb₀.₅O₃ on NaTaO₃(001)", "structure": "perovskite", "substrate": "NaTaO₃", "face": "(001)", "method": {"program": "dft", "version": "0.2.0 for most permittivities and relaxations of superlattices", "settings": "PAW at 520 eV. Each layer is relaxed in r²SCAN as a strained bulk crystal. Its band edges are those of a dielectric-dependent hybrid, which is PBE0 with its share of exact exchange set once to the inverse of the layer's electronic permittivity in r²SCAN. r²SCAN adds the shifts from a finer k-mesh and from spin–orbit coupling. The potentials at the atoms of an r²SCAN superlattice line up the two layers, whose middles are held while the interfaces relax, and the barriers are the mean of its two interfaces'."}, "check_against_measurements": {"summary": "The barrier for holes was compared with five measured junctions (Schafranek et al., 2011; Treske et al., 2015; Baniecki et al., 2017; Kim et al., 2019; Hoffmann et al., 2026), which are too few for a verdict. Two of the five are photoemission values that their authors think 0.3 and 0.4 eV too small, and two more junctions were left out since laboratories disagree. Its mean error was 0.58 eV in a value, more than the measured values' mean size of 0.34 eV, and 0.43 eV in a change between two junctions, which beats predicting no change (0.73 eV) only through one of the five. Two barriers calculated as 1.1 eV were measured as 0.16 and 0.30 eV, and one calculated as −0.54 eV as 0.15 eV. HSE06, which hadn't been chosen beforehand, did better on the same five, with 0.37 eV in a value and 0.16 eV in a change. The barrier for electrons did worse than predicting no change, with a mean error of 1.2 eV on six junctions, whose values were derived from valence offsets and gaps, or from tunnelling fits that their authors call underestimates (Kim et al., 2017 and 2019; Cho et al., 2021). Alloys and the gaps are unchecked.", "properties": {"barrier for holes": {"bar": "missed, with too few cases, an error in a change of 0.43 eV, against a bar of 0.35 and 0.73 for predicting no change, and an error in a value of 0.58 eV, against a bar of 0.17", "least_change_taken_as_resolved": "0.75 eV"}}, "failed": {"barrier for electrons": "an error in a change of 0.83 eV, against a bar of 0.13 and 0.27 for predicting no change"}}, "warnings": "An alloy is one small ordered cell, the interfaces are undoped, and the atoms don't vibrate. Whether a layer could be grown, or would relax its strain, separate or take another structure, is untested. Each bulk layer keeps a centre of inversion, so a ferroelectric is calculated unpolarised. The superlattice's free planes can polarise. In five junctions with a titanate, barring their moves in the plane changed the r²SCAN line-up by up to 0.05 eV. Relaxed in the DFT code's r²SCAN, eleven alloys' lattice constants lay from 0.1% below to 0.8% above the interpolated ones, so an alloy's strains can be out by that much. Two B cations in equal amounts are in rock-salt order, whose gap may be far from a random alloy's. The layers share an AO plane at one interface and a BO₂ plane at the other, and the barriers are the mean of the two. Those planes leave no charge even where the cations' valences differ, so any electron gas is left out.", "definitions": "The barrier for electrons is the second layer's conduction edge less the first's, and that for holes is the first's valence edge less the second's. Of the four methods, the last is the result, and the only one that the check against measurements speaks of. The substrate only sets the lattice in the plane. Strain is positive under tension, against a lattice that in an alloy is interpolated linearly between calculated ones.", "barriers_from_the_first_layer_into_the_second_eV": {"r²SCAN": {"electrons": 0.042, "holes": -0.762}, "HSE06": {"electrons": 0.039, "holes": -0.561}, "dielectric-dependent hybrid": {"electrons": -0.067, "holes": -0.693}, "that hybrid with spin–orbit coupling": {"electrons": 0.044, "holes": -0.758}}, "calculated_alignment": "between straddling and staggered, as one barrier is under 0.1 eV", "layers": [{"material": "NaTaO₃", "is_an_ordered_model_of_an_alloy": false, "strains_along_the_cell_vectors_in_the_plane_percent": [0.0, 0.0], "principal_strains_in_the_plane_percent": [0.0, 0.0], "strain_along_the_growth_percent": 0.16, "mean_bonds_A": {"Ta–O": 1.981}, "mean_B_O_B_angles_degrees": {"in the plane": 156.8, "across the plane": 158.1}, "electronic_permittivity_r2scan": 4.75, "share_of_exact_exchange": 0.211, "orbitals_of_the_edges_r2scan": {"valence": {"O 2p": 0.992, "Ta 5d": 0.005}, "conduction": {"O 2p": 0.016, "Ta 5d": 0.984}}, "gap_eV": {"r²SCAN": 3.199, "HSE06": 4.18, "dielectric-dependent hybrid": 4.585, "that hybrid with spin–orbit coupling": 4.481}, "structure_before_relaxing_A": {"symbols": ["O", "O", "O", "O", "O", "O", "O", "O", "O", "O", "O", "O", "Ta", "Ta", "Ta", "Ta", "Na", "Na", "Na", "Na"], "cell": [[5.49, 0.0, 0.0], [0.0, 5.49, 0.0], [0.0, 0.0, 7.765]], "positions": [[1.23525, 1.50975, -0.194101], [3.98025, 1.23525, 0.194101], [1.50975, 4.25475, -0.194101], [4.25475, 3.98025, 0.194101], [0.274534, 0.0, 1.94125], [2.470466, 2.745, 1.94125], [1.23525, 1.50975, 4.076601], [3.98025, 1.23525, 3.688399], [1.50975, 4.25475, 4.076601], [4.25475, 3.98025, 3.688399], [-0.274534, 0.0, 5.82375], [3.019534, 2.745, 5.82375], [0.0, 0.0, 0.0], [2.745, 2.745, 0.0], [0.0, 0.0, 3.8825], [2.745, 2.745, 3.8825], [2.745, 0.0, 1.94125], [0.0, 2.745, 1.94125], [2.745, 0.0, 5.82375], [0.0, 2.745, 5.82375]]}, "structure_after_relaxing_A": {"symbols": ["O", "O", "O", "O", "O", "O", "O", "O", "O", "O", "O", "O", "Ta", "Ta", "Ta", "Ta", "Na", "Na", "Na", "Na"], "cell": [[5.49, 0.0, 0.0], [0.0, 5.49, 0.0], [0.0, 0.0, 7.777062]], "positions": [[1.161782, 1.581372, 7.510823], [3.906782, 1.163628, 0.266239], [1.583218, 4.326372, 7.510823], [4.328218, 3.908628, 0.266239], [0.368506, 0.07381, 1.944266], [2.376494, 2.81881, 1.944266], [1.161782, 1.581372, 4.15477], [3.906782, 1.163628, 3.622292], [1.583218, 4.326372, 4.15477], [4.328218, 3.908628, 3.622292], [5.121494, -0.07381, 5.832797], [3.113506, 2.67119, 5.832797], [0.0, 0.0, 0.0], [2.745, 2.745, 0.0], [0.0, 0.0, 3.888531], [2.745, 2.745, 3.888531], [2.760424, -0.127919, 1.944266], [-0.015424, 2.617081, 1.944266], [2.729576, 0.127919, 5.832797], [0.015424, 2.872919, 5.832797]]}}, {"material": "AgTa₀.₅Sb₀.₅O₃", "is_an_ordered_model_of_an_alloy": true, "strains_along_the_cell_vectors_in_the_plane_percent": [-0.87, -0.87], "principal_strains_in_the_plane_percent": [-0.87, -0.87], "strain_along_the_growth_percent": 0.41, "mean_bonds_A": {"Ta–O": 1.985, "Sb–O": 1.976}, "mean_B_O_B_angles_degrees": {"in the plane": 158.3, "across the plane": 162.5}, "electronic_permittivity_r2scan": 5.13, "share_of_exact_exchange": 0.195, "orbitals_of_the_edges_r2scan": {"valence": {"O 2p": 0.415, "Ag 4d": 0.58}, "conduction": {"O 2s": 0.286, "O 2p": 0.062, "Ta 5s": 0.005, "Ta 6s": 0.095, "Sb 5s": 0.091, "Ag 5s": 0.454}}, "gap_eV": {"r²SCAN": 2.48, "HSE06": 3.658, "dielectric-dependent hybrid": 3.825, "that hybrid with spin–orbit coupling": 3.767}, "structure_before_relaxing_A": {"symbols": ["O", "O", "O", "O", "O", "O", "O", "O", "O", "O", "O", "O", "Ta", "Sb", "Sb", "Ta", "Ag", "Ag", "Ag", "Ag"], "cell": [[5.49, 0.0, 0.0], [0.0, 5.49, 0.0], [0.0, 0.0, 7.872009]], "positions": [[1.23525, 1.50975, -0.196823], [3.98025, 1.23525, 0.196823], [1.50975, 4.25475, -0.196823], [4.25475, 3.98025, 0.196823], [0.274468, 0.0, 1.968002], [2.470532, 2.745, 1.968002], [1.50975, 1.23525, 4.132828], [4.25475, 1.50975, 3.739181], [1.23525, 3.98025, 4.132828], [3.98025, 4.25475, 3.739181], [-0.274468, 0.0, 5.904007], [3.019468, 2.745, 5.904007], [0.0, 0.0, 0.0], [2.745, 2.745, 0.0], [0.0, 0.0, 3.936005], [2.745, 2.745, 3.936005], [2.745, 0.0, 1.968002], [0.0, 2.745, 1.968002], [2.745, 0.0, 5.904007], [0.0, 2.745, 5.904007]]}, "structure_after_relaxing_A": {"symbols": ["O", "O", "O", "O", "O", "O", "O", "O", "O", "O", "O", "O", "Ta", "Sb", "Sb", "Ta", "Ag", "Ag", "Ag", "Ag"], "cell": [[5.49, 0.0, 0.0], [0.0, 5.49, 0.0], [-0.002241, 0.095283, 7.862986]], "positions": [[1.160396, 1.683584, 7.646015], [3.899724, 1.162266, 0.215617], [1.588035, 4.423018, 7.647368], [4.327362, 3.901699, 0.216971], [0.30284, 0.023934, 1.968786], [2.44104, 2.768708, 1.962707], [1.581242, 1.204341, 4.148463], [4.334156, 1.630376, 3.715875], [1.153603, 3.954907, 4.14711], [3.906517, 4.380942, 3.714522], [5.184919, 0.071349, 5.8942], [3.046719, 2.816575, 5.900279], [-0.0, -0.0, 0.0], [2.745, 2.745, -0.0], [-0.001121, 0.047642, 3.931493], [2.743879, 2.792642, 3.931493], [2.732594, 0.031487, 1.970946], [0.011286, 2.761155, 1.960547], [2.755165, 0.063796, 5.89204], [-0.013527, 2.824129, 5.902439]]}}], "superlattice": {"thicknesses_A": {"AgTa₀.₅Sb₀.₅O₃": 21.6, "NaTaO₃": 25.3}, "atoms_held": [1, 3, 6, 8, 11, 14, 17, 20, 23, 26, 29, 31, 34, 36, 39, 42, 45, 48, 51, 53, 56, 59, 63, 66, 70, 73, 76, 79, 82, 85, 89, 92, 95, 98, 102, 105, 108, 111, 115, 118], "structure_before_relaxing_A": {"symbols": ["O", "O", "O", "O", "O", "O", "O", "O", "O", "O", "O", "O", "O", "O", "O", "O", "O", "O", "O", "O", "O", "O", "O", "O", "O", "O", "O", "O", "O", "O", "O", "O", "O", "Ta", "Ta", "Ta", "Sb", "Sb", "Sb", "Sb", "Sb", "Ta", "Ta", "Ta", "Ag", "Ag", "Ag", "Ag", "Ag", "Ag", "Ag", "Ag", "Ag", "Ag", "Ag", "O", "O", "O", "O", "O", "O", "O", "O", "O", "O", "O", "O", "O", "O", "O", "O", "O", "O", "O", "O", "O", "O", "O", "O", "O", "O", "O", "O", "O", "O", "O", "O", "O", "O", "O", "O", "O", "O", "O", "Ta", "Ta", "Ta", "Ta", "Ta", "Ta", "Ta", "Ta", "Ta", "Ta", "Ta", "Ta", "Ta", "Na", "Na", "Na", "Na", "Na", "Na", "Na", "Na", "Na", "Na", "Na", "Na", "Na"], "cell": [[5.49, 0.0, 0.0], [0.0, 5.49, 0.0], [-0.006163, 0.262028, 46.898663]], "positions": [[1.156474, 1.850329, 46.681692], [1.160396, 1.683584, 7.646015], [1.158155, 1.778867, 15.509001], [3.897483, 1.257549, 8.078603], [3.895242, 1.352832, 15.941589], [1.584113, 4.589763, 46.683045], [1.588035, 4.423018, 7.647368], [1.585794, 4.518301, 15.510354], [4.325121, 3.996982, 8.079957], [4.32288, 4.092265, 15.942943], [0.30284, 0.023934, 1.968786], [0.300599, 0.119217, 9.831772], [0.298358, 0.2145, 17.694758], [2.44104, 2.768708, 1.962707], [2.438799, 2.863991, 9.825693], [2.436558, 2.959274, 17.688679], [1.581242, 1.204341, 4.148463], [1.579001, 1.299624, 12.011449], [1.57676, 1.394907, 19.874435], [4.334156, 1.630376, 3.715875], [4.331915, 1.725659, 11.578861], [4.329674, 1.820942, 19.441847], [1.153603, 3.954907, 4.14711], [1.151362, 4.05019, 12.010096], [1.149121, 4.145473, 19.873082], [3.906517, 4.380942, 3.714522], [3.904276, 4.476225, 11.577508], [3.902035, 4.571508, 19.440494], [5.184919, 0.071349, 5.8942], [5.182678, 0.166632, 13.757186], [3.046719, 2.816575, 5.900279], [3.044478, 2.911858, 13.763265], [3.042237, 3.007141, 21.626251], [0.0, -0.0, 0.0], [5.487759, 0.095283, 7.862986], [5.485518, 0.190566, 15.725972], [2.742759, 2.840283, 7.862986], [2.740518, 2.935566, 15.725972], [5.488879, 0.047642, 3.931493], [5.486638, 0.142925, 11.794479], [5.484397, 0.238208, 19.657465], [2.743879, 2.792642, 3.931493], [2.741638, 2.887925, 11.794479], [2.739397, 2.983208, 19.657465], [2.732594, 0.031487, 1.970946], [2.730353, 0.12677, 9.833932], [2.728112, 0.222053, 17.696918], [0.011286, 2.761155, 1.960547], [0.009045, 2.856438, 9.823533], [0.006804, 2.951721, 17.686519], [2.755165, 0.063796, 5.89204], [2.752924, 0.159079, 13.755026], [5.476473, 2.824129, 5.902439], [5.474232, 2.919412, 13.765425], [5.471991, 3.014695, 21.628411], [1.155619, 1.8434, 23.301238], [1.155619, 1.8434, 31.0783], [1.155619, 1.8434, 38.855362], [3.900619, 1.425656, 23.833716], [3.900619, 1.425656, 31.610778], [3.900619, 1.425656, 39.38784], [3.906782, 1.163628, 0.266239], [1.577055, 4.5884, 23.301238], [1.577055, 4.5884, 31.0783], [1.577055, 4.5884, 38.855362], [4.322055, 4.170656, 23.833716], [4.322055, 4.170656, 31.610778], [4.322055, 4.170656, 39.38784], [4.328218, 3.908628, 0.266239], [0.362343, 0.335838, 25.511743], [0.362343, 0.335838, 33.288805], [0.362343, 0.335838, 41.065867], [2.370331, 3.080838, 25.511743], [2.370331, 3.080838, 33.288805], [2.370331, 3.080838, 41.065867], [1.155619, 1.8434, 27.722247], [1.155619, 1.8434, 35.499309], [1.155619, 1.8434, 43.276371], [3.900619, 1.425656, 27.189769], [3.900619, 1.425656, 34.966831], [3.900619, 1.425656, 42.743893], [1.577055, 4.5884, 27.722247], [1.577055, 4.5884, 35.499309], [1.577055, 4.5884, 43.276371], [4.322055, 4.170656, 27.189769], [4.322055, 4.170656, 34.966831], [4.322055, 4.170656, 42.743893], [5.115331, 0.188218, 21.623212], [5.115331, 0.188218, 29.400274], [5.115331, 5.678218, 37.177336], [5.115331, 5.678218, 44.954398], [3.107343, 2.933218, 29.400274], [3.107343, 2.933218, 37.177336], [3.107343, 2.933218, 44.954398], [5.483837, 0.262028, 23.567477], [5.483837, 0.262028, 31.344539], [5.483837, 0.262028, 39.121601], [2.738837, 3.007028, 23.567477], [2.738837, 3.007028, 31.344539], [2.738837, 3.007028, 39.121601], [2.745, 2.745, -0.0], [5.483837, 0.262028, 27.456008], [5.483837, 0.262028, 35.23307], [5.483837, 0.262028, 43.010132], [2.738837, 3.007028, 27.456008], [2.738837, 3.007028, 35.23307], [2.738837, 3.007028, 43.010132], [2.754261, 5.624109, 25.511743], [2.754261, 5.624109, 33.288805], [2.754261, 5.624109, 41.065867], [5.468413, 2.879109, 25.511743], [5.468413, 2.879109, 33.288805], [5.468413, 2.879109, 41.065867], [2.723413, 0.389947, 21.623212], [2.723413, 0.389947, 29.400274], [2.723413, 0.389947, 37.177336], [2.723413, 0.389947, 44.954398], [0.009261, 3.134947, 29.400274], [0.009261, 3.134947, 37.177336], [0.009261, 3.134947, 44.954398]]}, "structure_after_relaxing_A": {"symbols": ["O", "O", "O", "O", "O", "O", "O", "O", "O", "O", "O", "O", "O", "O", "O", "O", "O", "O", "O", "O", "O", "O", "O", "O", "O", "O", "O", "O", "O", "O", "O", "O", "O", "Ta", "Ta", "Ta", "Sb", "Sb", "Sb", "Sb", "Sb", "Ta", "Ta", "Ta", "Ag", "Ag", "Ag", "Ag", "Ag", "Ag", "Ag", "Ag", "Ag", "Ag", "Ag", "O", "O", "O", "O", "O", "O", "O", "O", "O", "O", "O", "O", "O", "O", "O", "O", "O", "O", "O", "O", "O", "O", "O", "O", "O", "O", "O", "O", "O", "O", "O", "O", "O", "O", "O", "O", "O", "O", "O", "Ta", "Ta", "Ta", "Ta", "Ta", "Ta", "Ta", "Ta", "Ta", "Ta", "Ta", "Ta", "Ta", "Na", "Na", "Na", "Na", "Na", "Na", "Na", "Na", "Na", "Na", "Na", "Na", "Na"], "cell": [[5.49, 0.0, 0.0], [0.0, 5.49, 0.0], [-0.006163, 0.262028, 46.898663]], "positions": [[1.162094, 1.816679, 46.608299], [1.160396, 1.683584, 7.646015], [1.15666, 1.77665, 15.508321], [3.897483, 1.257549, 8.078603], [3.897162, 1.35429, 15.94734], [1.561855, 4.561781, 46.605843], [1.588035, 4.423018, 7.647368], [1.583165, 4.517506, 15.502973], [4.325121, 3.996982, 8.079957], [4.320486, 4.093175, 15.944037], [0.32441, 0.019279, 1.969536], [0.300599, 0.119217, 9.831772], [0.308727, 0.202378, 17.700392], [2.447792, 2.76546, 1.966981], [2.438799, 2.863991, 9.825693], [2.422395, 2.965521, 17.67891], [1.582538, 1.203328, 4.150736], [1.579001, 1.299624, 12.011449], [1.584485, 1.393963, 19.904078], [4.334287, 1.629874, 3.699047], [4.331915, 1.725659, 11.578861], [4.328371, 1.817356, 19.433658], [1.153347, 3.95268, 4.150827], [1.151362, 4.05019, 12.010096], [1.179384, 4.168794, 19.921773], [3.905647, 4.379034, 3.700687], [3.904276, 4.476225, 11.577508], [3.894164, 4.581623, 19.46507], [5.181148, 0.072619, 5.890787], [5.182678, 0.166632, 13.757186], [3.052976, 2.816388, 5.90615], [3.044478, 2.911858, 13.763265], [3.04429, 3.001464, 21.606519], [-0.014467, 0.052973, -0.006079], [5.487759, 0.095283, 7.862986], [5.486244, 0.189286, 15.726518], [2.742759, 2.840283, 7.862986], [2.738635, 2.935061, 15.723264], [5.48816, 0.046116, 3.927892], [5.486638, 0.142925, 11.794479], [5.490516, 0.238248, 19.663006], [2.741133, 2.789926, 3.936768], [2.741638, 2.887925, 11.794479], [2.737339, 2.973646, 19.648128], [2.735473, 0.023993, 1.948011], [2.730353, 0.12677, 9.833932], [2.735427, 0.219222, 17.702516], [0.017831, 2.764484, 1.941034], [0.009045, 2.856438, 9.823533], [0.003179, 2.95564, 17.693077], [2.754669, 0.061511, 5.890977], [2.752924, 0.159079, 13.755026], [5.477042, 2.822382, 5.90194], [5.474232, 2.919412, 13.765425], [5.464005, 3.000336, 21.636442], [1.150106, 1.873154, 23.361008], [1.155619, 1.8434, 31.0783], [1.155256, 1.843751, 38.855044], [3.903604, 1.44126, 23.823996], [3.900619, 1.425656, 31.610778], [3.899966, 1.425738, 39.386888], [3.870973, 1.116461, 0.179406], [1.616818, 4.639045, 23.35877], [1.577055, 4.5884, 31.0783], [1.576746, 4.58921, 38.854622], [4.313358, 4.202013, 23.852875], [4.322055, 4.170656, 31.610778], [4.322415, 4.170857, 39.386561], [4.354691, 3.861442, 0.178194], [0.347453, 0.350669, 25.507878], [0.362343, 0.335838, 33.288805], [0.359839, 0.334993, 41.064965], [2.385816, 3.089704, 25.515267], [2.370331, 3.080838, 33.288805], [2.371203, 3.081405, 41.06364], [1.153607, 1.847985, 27.719052], [1.155619, 1.8434, 35.499309], [1.145411, 1.852652, 43.267603], [3.896515, 1.420633, 27.194315], [3.900619, 1.425656, 34.966831], [3.894277, 1.422624, 42.746705], [1.582707, 4.593437, 27.716589], [1.577055, 4.5884, 35.499309], [1.582038, 4.597595, 43.269134], [4.331449, 4.165503, 27.193501], [4.322055, 4.170656, 34.966831], [4.325087, 4.168792, 42.749241], [5.143623, 0.262624, 21.610168], [5.118118, 0.189841, 29.399713], [5.115331, 5.678218, 37.177336], [5.132545, 5.675359, 44.955885], [3.107153, 2.935821, 29.401262], [3.107343, 2.933218, 37.177336], [3.087676, 2.924779, 44.948965], [5.510336, 0.207181, 23.564278], [5.483837, 0.262028, 31.344539], [5.482943, 0.26382, 39.119304], [2.744571, 2.9563, 23.575673], [2.738837, 3.007028, 31.344539], [2.739226, 3.008892, 39.120683], [2.740878, 2.799712, -0.007323], [5.487713, 0.257057, 27.455405], [5.483837, 0.262028, 35.23307], [5.481677, 0.271064, 43.005356], [2.742718, 3.001356, 27.456305], [2.738837, 3.007028, 35.23307], [2.735629, 3.015833, 43.008684], [2.764108, 5.597245, 25.50242], [2.754261, 5.624109, 33.288805], [2.751218, 5.628841, 41.063272], [5.47417, 2.850843, 25.512642], [5.468413, 2.879109, 33.288805], [5.469256, 2.88462, 41.064165], [2.767073, 0.188941, 21.583456], [2.726208, 0.387372, 29.400273], [2.723413, 0.389947, 37.177336], [2.720593, 0.41979, 44.951281], [0.009465, 3.133313, 29.399906], [0.009261, 3.134947, 37.177336], [0.00235, 3.162719, 44.950514]]}}, "run_times": ["r²SCAN relaxation of a strained layer in the DFT code, 4 runs (20 atoms): 43 to 94 s each on 16 vCPUs (Intel Xeon).", "r²SCAN bands and permittivity of a strained layer in the DFT code, 2 runs (20 atoms): 55 to 190 s each on 16 vCPUs (AMD EPYC, Intel Xeon).", "r²SCAN, HSE06, dielectric-dependent hybrid and spin–orbit levels of a strained layer in the DFT code, 2 runs (20 atoms): 72 to 275 s each on 16 vCPUs (AMD EPYC, Intel Xeon).", "r²SCAN relaxation of the superlattice (120 atoms): 355 s on 16 vCPUs (Intel Xeon)."]}